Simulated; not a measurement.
{"formula": "CePuRh2P2", "space_group": "P-3m1", "property": "magnetic ground state among collinear orders", "method": {"name": "r²SCAN", "program": "dft", "known_error": "On compounds of Ce, Yb and the actinides in our tests, it told rightly whether a magnet has a net moment or is an antiferromagnet in 29 of 41, and gave moments to 30 of 43 that have no magnetic order."}, "notes": ["The moments are spins alone, and a site's is that within a sphere whose radius is about 0.4 of its atom's shortest bond.", "The values with spin–orbit coupling rest on a further run, with no atom moved and the spins started along c. All the others leave it out. A small change in an actinide's spin doesn't show that the coupling matters little.", "r²SCAN leaves the 4f electron of trivalent Ce at the Fermi level, which can make an insulator a metal. A partly filled 4f shell has several states in r²SCAN, and a calculation can end in one that is up to 0.1 eV per atom above the lowest.", "A partly filled 5f shell has several states in r²SCAN, and a calculation can end in one that is up to 0.1 eV per atom above the lowest, with another gap and another ranking of the magnetic orders. In our tests, r²SCAN's volumes for metals with moments on plutonium ran from 6% too small to 10% too large.", "The moments on plutonium are the spins alone, without the orbital moment, which opposes the spin and is usually as large or larger. The real moments on plutonium, and their order, may be quite different, and in many such metals they vanish. With five 5f electrons plutonium's real moment is about 1 μB at most, and with six it is zero, so a larger spin here doesn't mean a larger real moment.", "The fillings of the 5f orbitals in these states weren't compared, so some of the difference between them may not be a coupling of the spins.", "DFT can miss strong correlation in the 5f bands of plutonium, so the real states at the Fermi level may be quite different.", "r²SCAN can give a metal moments that are too large, or that the real one lacks, and can choose the wrong order.", "The moment on Ce is the spin alone, without the orbital moment, which opposes the spin and is usually larger."], "caution": "Some of these results are doubtful; see the notes after them.", "values": {"magnetic_order": "antiferromagnetic", "kind_of_order_is_decided_in_this_method": true, "net_moment_μB_per_formula_unit": 0.0, "site_moments_μB": {"Ce": [0.41, -0.41], "Pu": [4.6, -4.6]}, "with_spin_orbit": {"sizes_of_spin_moments_μB": {"Ce": 0.36, "Pu": 4.35}}, "without_it_on_the_same_k_points": {"sizes_of_spin_moments_μB": {"Ce": 0.42, "Pu": 4.6}}, "list_of_orders": [{"order": "the ground state's order (spins opposed in 2/3 of the Pu–Pu pairs at 4.10 Å, 2/3 at 7.10 Å, 2/3 of the Ce–Ce pairs at 4.10 Å and all of the Ce–Pu pairs at 3.86 Å)", "energy_meV_per_magnetic_atom": -41}, {"order": "spins opposed in 2/3 of the Pu–Pu pairs at 4.10 Å, 1/3 at 7.10 Å, 2/3 of the Ce–Ce pairs at 4.10 Å and all of the Ce–Pu pairs at 3.86 Å", "energy_meV_per_magnetic_atom": -33}, {"order": "spins opposed in 2/3 of the Pu–Pu pairs at 4.10 Å and 2/3 at 7.10 Å (no moment on Ce)", "energy_meV_per_magnetic_atom": -31}, {"order": "parallel spins (0.3 μB on Ce)", "energy_meV_per_magnetic_atom": 0}]}, "structure": {"cell": {"a": 4.103, "c": 7.704}, "sites": [["Ce", "1a", 0, 0, 0], ["Pu", "1b", 0, 0, 0.5], ["Rh", "2d", "1/3", "2/3", 0.2362], ["P", "2d", "1/3", "2/3", 0.7313]], "relaxed_in": "r²SCAN", "starting_structure": "a calculated one from the Alexandria database"}, "ground_state": {"method": "r²SCAN", "program": "dft", "energy_above_hull_meV_per_atom": 0}, "notes_on_the_results": {"notes": ["By their coarse meshes of k-points, the list's energies can be several meV off.", "Spins are opposed in 2/3 of the Pu–Pu pairs at 4.10 Å. The spins form alternating (100) layers, 3.6 Å apart.", "This is the lowest state found from six collinear starts. The list's distances and energies, per Pu, are from rougher runs with fewer k-points, on the structure relaxed from parallel spins. With the two compared states relaxed and with the full k-points, this state lies 44 meV per Pu below parallel spins. The list leaves out further states, from −25 up.", "In its magnetic order, a distortion strains the crystal by up to 0.2%, which is averaged out in the structure that is given.", "Spin–orbit coupling takes the ground state's density of states at the Fermi level from 0.44 to 0.30 per eV per atom."]}}